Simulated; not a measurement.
{"step": "Mo(NH)Cl2* → MoNCl2* + H*", "face": "β-Mo₂N(001)", "about": "Part of a network of reactions for the thermal atomic layer deposition of Mo2N on itself. The slab was cut from the crystal at rev-vdW-DF2's lattice (a = 4.244, c = 7.987 Å), and is 10.3 Å thick, with its lowest 67% of atoms held and Mo and N outermost. In rev-vdW-DF2 it had the lowest surface energy of 12 endings with the film's own formula, of 8 low-index faces that aren't polar, each in its smallest cell. In rev-vdW-DF2's tests of this slab with Cl, CO and an adatom, a finer k-mesh than the energies' moved an energy of adsorption by up to 0.03 eV (1.3%), a wider cell (where the site was the same) by 0.01 eV (0.4%), and more held layers by 0.01 eV (0.6%), where the percentages are of those energies' mean size. In rev-vdW-DF2 3.5% of the bulk crystal's phonon modes are imaginary, down to 125i cm⁻¹, so it may distort, though this slab didn't. By that functional's static energies this ending would take up more N wherever the film is stable, so a lone fragment here binds to a face that would probably be partly covered. Vibrations are taken on a rigid slab, so by the reduced mass the stretch of a bond to one of its N, other than H's, can be a quarter or more too low. The film is taken to be this form of the crystal, though it may grow in another, or be amorphous.", "method": "Plane-wave PAW DFT in our DFT code. rev-vdW-DF2 made the structures and vibrations, from starts that learned potentials proposed, and r²SCAN+rVV10, optB88-vdW and RPBE are single points on those structures. optB88-vdW is close kin to rev-vdW-DF2, so their agreement shows little, and RPBE has no dispersion, so it binds large fragments too weakly. A star marks what is adsorbed. Each fragment is alone in its cell on a clean face, where a film that grows is crowded and rough. Energies are electronic, with no zero-point energy unless they say so. The slab is Mo72N36, with its lowest 72 atoms held, in a cell of 1.08 nm² by 25 Å, with a dipole correction. Its k-mesh is 2×2 shifted for structures and 3×3 shifted for energies, which are extrapolated from a Gaussian smearing of 0.2 eV. Each energy had a search for lower electronic states. rev-vdW-DF2's also tested for a magnet, and the other methods have spin only where it found one. Wavenumbers are with the slab held still, so by the reduced mass the stretch of a bond to one of its atoms is too low, by up to about half where that atom is much the lighter. Reactants and products are each at their lowest found, and apart, from runs that aren't among those timed here. Atoms count as bonded within 1.22 times the sum of their covalent radii plus 0.1 Å, and hollows of different stacking aren't told apart.", "search": "The learned potential PET-MAD began 18 scans and 40 guesses with the bonds half made, and refined the lowest, which it also tried at 24 other places. Another learned potential climbed from 32 copies of the lowest tops. DFT tried 3 of the lowest paths, and a lower one may exist. Moves between sites and conformers are taken to be faster than the step. One calculator jumped between all these structures, which is the likely cause of any warning on its trajectory's energy.", "known_errors": ["Against 15 barriers of small molecules on Ru, Rh, Ir and NiAl, derived from measurements (three are those of functionals that match molecular beams, one of them RPBE), the mean absolute error was 0.41 eV (46% of the mean size) in rev-vdW-DF2, 0.50 (55%) in r²SCAN+rVV10, 0.35 (39%) in optB88-vdW and 0.16 (18%) in RPBE. On average rev-vdW-DF2 put the 7 from the gas 0.56 eV (77%) too low, the 5 splittings on the surface 0.29 eV (31%) too low and the 3 recombinations 0.28 eV (22%) too high. In rev-vdW-DF2, 29 differences between them of over 0.2 eV (0.87 on average) were 58% off, and 86% had the right sign. So rev-vdW-DF2 missed our pass mark (0.2 eV and 25%, with differences under 50% off and 85% right in sign). RPBE met it. Trends between faces are barely tested. No measured case had a halogen, a precursor or a large ligand, or was on Mo or a silicide.", "In all 26 whole reactions that were checked against tabulated enthalpies (of metal halides, carbonyls and RuO₄), all four methods put the way from the gaseous precursor to the film too far uphill, by a mean 1.6 to 1.9 eV a molecule (47% to 57% of the mean size). Their spread doesn't show this error, and how it's shared among the steps is unknown.", "A random 162 steps were searched again on PET-MAD alone, about three times as hard and from another seed. In rev-vdW-DF2 its top was over 0.1 eV lower (about 14% of a typical barrier) in 24, and that much higher in 11. Only 10 of the lower ones were converged saddles that lead to the products, and those were at most 0.5 eV lower.", "As a test of the program alone, VASP made r²SCAN+rVV10 single points on the same structures for 1099 steps of smaller fragments without spin. Its barriers differed from our DFT code's by a mean 0.004 eV (0.6% of their mean size), and by at most 0.03."], "outcome": "The top is a saddle that was converged on DFT's forces, with a negative curvature along its mode. DFT relaxations from its two sides gave the structures before and after it. Those could stop at 0.05 eV/Å, so either may be a shelf and no true minimum.", "top_above_the_reactants_eV": {"rev-vdW-DF2": 0.89, "r²SCAN+rVV10": 0.9, "optB88-vdW": 0.94, "RPBE": 0.87, "range": "0.07 eV, 8% of their mean size (0.05 eV without RPBE)"}, "reaction_energy_eV": {"rev-vdW-DF2": -0.12, "r²SCAN+rVV10": -0.06, "optB88-vdW": -0.09, "RPBE": -0.16, "range": "0.10 eV, 93% of their mean size (0.06 eV without RPBE)", "signs": "agree"}, "rates": {"about": "By transition-state theory, at kT/h over the highest in free energy of the top and the two sides, with no tunnelling, diffusion or count of equivalent paths. Where two fragments meet, a constant is per site, and is to be multiplied by both coverages. The adsorbate's atoms vibrate harmonically on a rigid slab, with imaginary modes and those under 50 cm⁻¹ raised to that, which understates the entropy of what is loosely bound.", "°C": [200, 300, 400], "forward": {"rev-vdW-DF2_zero_point_change_to_the_top_eV": -0.12, "rev-vdW-DF2_prefactor_over_the_top_at_300_°C_per_s": "2.9e+12", "log10_rate_constant_per_s": {"rev-vdW-DF2": [4.2, 5.6, 6.7], "r²SCAN+rVV10": [4.1, 5.6, 6.6], "optB88-vdW": [3.7, 5.2, 6.3], "RPBE": [4.4, 5.8, 6.8], "range": [0.7, 0.6, 0.5], "range_without_RPBE": [0.5, 0.4, 0.4]}}, "backward": {"rev-vdW-DF2_zero_point_change_to_the_top_eV": 0.02, "rev-vdW-DF2_prefactor_over_the_top_at_300_°C_per_s": "7.1e+12", "log10_rate_constant_per_s": {"rev-vdW-DF2": [1.8, 3.8, 5.1], "r²SCAN+rVV10": [2.4, 4.3, 5.5], "optB88-vdW": [1.7, 3.7, 5.1], "RPBE": [1.6, 3.6, 5.0], "range": [0.8, 0.7, 0.5], "range_without_RPBE": [0.7, 0.6, 0.4]}}}, "in_rev-vdW-DF2": {"apart": {"Mo(NH)Cl2*": "Mo to 4 Mo; Cl to 1 Mo (×2); N to 1 Mo", "MoNCl2*": "Mo to 4 Mo; Cl to 1 Mo (×2); N to 1 Mo", "H*": "H to 4 Mo"}, "along_the_path": {"before": {"eV_against_the_top_on_the_structures_mesh": -0.9, "parting_N4–H5_Å": 1.02, "bonded": "Mo to 4 Mo; Cl to 1 Mo (×2); N to 1 Mo"}, "top": {"eV_against_the_top_on_the_structures_mesh": 0.0, "parting_N4–H5_Å": 1.34, "bonded": "Mo to 4 Mo; Cl to 1 Mo (×2); N to 1 Mo"}, "after": {"eV_against_the_top_on_the_structures_mesh": -1.48, "parting_N4–H5_Å": 2.62, "bonded": "Mo to 4 Mo; Cl to 1 Mo (×2); N to 1 Mo; H to 1 Mo"}}, "at_the_top": {"bonds_to_the_slab_Å": {"Mo1–Mo(s)": [2.71, 2.75, 2.75, 2.92], "Cl2–Mo(s)": [2.5], "Cl3–Mo(s)": [2.48], "N4–Mo(s)": [2.06]}, "own_bonds_Å": {"Mo1–Cl2": 2.5, "Mo1–Cl3": 2.55, "Mo1–N4": 1.81, "Mo1–H5": 1.83, "N4–H5": 1.34}, "bader_charge_e": -1.12, "bader_charges_e": {"Mo1": 0.98, "Cl2": -0.6, "Cl3": -0.58, "N4": -0.97, "H5": 0.06}, "work_function_eV": {"clean": 4.15, "with_it": 4.66}, "d_band_centre_of_the_bonded_atoms_when_clean_eV": -0.3, "largest_move_of_a_slab_atom_Å": 0.15, "wavenumbers_cm-1": "1194i 94 97 111 136 161 178 197 248 272 286 428 776 802 1660", "structure_Å": "Mo1 0.00 0.00 1.62; Cl2 -1.82 -1.60 2.22; Cl3 1.54 -1.94 2.22; N4 1.09 1.44 1.79; H5 -0.20 1.81 1.80; Mo(s) 1.38 1.48 -0.24; Mo(s) -1.61 -1.53 -0.27; Mo(s) 1.38 -1.45 -0.20; Mo(s) -1.54 1.37 -0.19"}}, "run_times": ["a search for a fragment's poses with the learned potential PET-MAD (113 atoms): 770 s on 16 vCPUs (AMD EPYC).", "a search for a step's saddles with the learned potential PET-MAD (113 atoms): 496 s on 16 vCPUs (AMD EPYC).", "rev-vdW-DF2 search for a saddle and its ends in our DFT code, with the learned potential PET-MAD choosing the steps, 2 runs (113 atoms): 2,359 to 5,272 s each on 16 vCPUs (Intel Xeon).", "rev-vdW-DF2 relaxation of a slab in our DFT code (108 atoms): 56 s on 16 vCPUs (AMD EPYC).", "rev-vdW-DF2 single point on a slab in our DFT code, with a search for lower electronic states, 3 runs (108 to 113 atoms): 35 to 746 s each on 16 vCPUs (AMD EPYC, Intel Xeon).", "r²SCAN+rVV10 single point on a slab in our DFT code, with a search for lower electronic states, 2 runs (108 to 113 atoms): 232 to 332 s each on 16 vCPUs (AMD EPYC, Intel Xeon).", "optB88-vdW single point on a slab in our DFT code, with a search for lower electronic states, 2 runs (108 to 113 atoms): 190 to 247 s each on 16 vCPUs (Intel Xeon).", "RPBE single point on a slab in our DFT code, with a search for lower electronic states, 2 runs (108 to 113 atoms): 69 to 180 s each on 16 vCPUs (AMD EPYC, Intel Xeon).", "searches for saddles and their ends with a learned potential, and not DFT (113 atoms): 7 s on one shared H100.", "rev-vdW-DF2 force constants of an adsorbate by finite differences in our DFT code (113 atoms): 1,099 s on 16 vCPUs (Intel Xeon)."]}